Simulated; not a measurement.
{"formula": "CsRb3Np2Te6", "space_group": "C2/m", "property": "Bader charges", "method": {"name": "r²SCAN+rVV10, with Bader's analysis of the density", "program": "our DFT code", "known_error": "In our tests on over 100 crystals, our DFT code's and VASP's mean charges of an element differed by 0.01 e in the median, and by about 0.3 e at most, in perchlorates, where our DFT code's match a calculation with all the electrons."}, "notes": ["Sites are numbered by element in the order of the structure's list, and are given only where an element's atoms differ by 0.05 e or more.", "A Bader charge is not an oxidation state: in a salt it's usually smaller, and in an alloy it also counts how the atoms share the space.", "Our own script averages the atoms' charges, and gives any maximum of the density on a bond between two like atoms of a non-metal or metalloid to those atoms.", "Electrons between the atoms, as in an electride, count as an atom's unless the density has a maximum there.", "The values leave out spin–orbit coupling.", "The remaining notes are on the crystal's structure and ground state.", "A partly filled 5f shell has several states in r²SCAN, and a calculation can end in one that is up to 0.1 eV per atom above the lowest, with another gap and another ranking of the magnetic orders. In our tests, r²SCAN's volumes for metals with moments on uranium, plutonium or americium ran from 6% too small to 15% too large.", "The ground state's moments on neptunium are the spins alone, without the orbital moments that spin–orbit coupling brings. The real moments on neptunium, and their order, may be quite different, and in many such metals they vanish.", "DFT can miss strong correlation in the 5f bands of neptunium, so the real states at the Fermi level may be quite different.", "r²SCAN+rVV10 can give a metal moments that are too large, or that the real one lacks, and can choose the wrong order."], "caution": "The crystal's structure or ground state is in some doubt; see the notes after the results.", "values": {"mean_charges_e": {"Cs": 0.72, "Rb": 0.79, "Np": 1.69, "Te": -1.08}, "charges_of_unlike_sites_e": {"Te1": -1.14, "Te2": -1.04, "Te3": -1.05}, "mean_basin_volumes_Å3": {"Cs": 38.6, "Rb": 31.6, "Np": 23.5, "Te": 52.6}}, "structure": {"cell": {"a": 21.613, "b": 4.652, "c": 10.306, "beta": 105.91}, "sites": [["Cs", "2a", 0, 0, 0], ["Rb", "2c", 0, 0, 0.5], ["Rb", "4i", 0.3469, 0, 0.1616], ["Np", "4i", 0.3261, 0, 0.6582], ["Te", "4i", 0.1797, 0, 0.1439], ["Te", "4i", 0.1771, 0, 0.5544], ["Te", "4i", 0.467, 0, 0.7194]], "relaxed_in": "r²SCAN+rVV10", "starting_structure": "a calculated one from the Alexandria database"}, "ground_state": {"method": "r²SCAN+rVV10", "program": "our DFT code", "energy_above_hull_meV_per_atom": 93, "magnetic_order": "antiferromagnetic", "kind_of_order_is_decided_in_this_method": false}, "notes_on_the_results": {"notes": ["The remaining notes are on the crystal's structure and ground state.", "The magnetic order is undecided, since the lowest states are too close to rank with confidence.", "The ground state's bands, in r²SCAN+rVV10, touch or overlap only slightly, and that functional can close a real gap."]}, "run_times": {"this_property": ["Our DFT code, r²SCAN+rVV10 single point with Bader charges (24 atoms, 96 k-points, spin-polarised): 4.3 min on 16 vCPUs (Intel Xeon)."]}}